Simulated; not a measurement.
{"conductor": "RuAl (CsCl type)", "boundary": "Σ5 (210)[001] symmetric tilt boundary", "disorientation_deg": 36.9, "guest": "Cl in place of Al", "series": ["The resistance that guests add to the Σ5 (210)[001] symmetric tilt boundary of RuAl (CsCl type)", "The resistance that Cl adds to conductors' grain boundaries"], "method": "Landauer transmission at zero bias between two semi-infinite perfect crystals, from plane-wave PAW DFT in our DFT code, in r²SCAN, PBEsol and LAK (the meta-GGA of Lebeda, Aschebrock and Kümmel), all on one structure. The junction's potential comes from a slab of 158 atoms, with about 15 Å or more of each crystal, k-points that span 38 Å or more, a Gaussian smearing of 0.1 eV and no search for lower electronic states. Each crystal's potential comes from a bulk run of its own. The plane waves fade out smoothly around 450 eV in r²SCAN, 390 eV in PBEsol and 570 eV in LAK. The conductance per area, G, is averaged over the electrons' energies at 300 K, with the atoms at rest, and is summed over 475 inequivalent k-points in r²SCAN, which the program refined. With G₁ and G₂ the perfect crystals' ballistic conductances, the specific resistance is 1/G − (1/G₁ + 1/G₂)/2, a formula that takes the arriving electrons' directions to be randomised. 1 fΩ m² is 10⁻¹⁵ Ω m². Those sizes and methods are of the cell with 2.51 guests per nm². The clean boundary has the same cutoffs, in its own repeat.", "structure_found_by": "The clean boundary is flat, ordered and at 0 K. 1,671 trials on interatomic potentials, ranked by the learned potential PET-MAD, proposed its forms, at the crystal's own composition. r²SCAN relaxed the best in a periodic bicrystal, whose boundaries are about 12 Å apart, and this is the lowest that ended soundly, or the simplest that ties with it. It was then set between two perfect crystals at r²SCAN's lattice, which were held at the offset of that bicrystal's grains, and r²SCAN relaxed the 24 Å between them again, in a slab with about 7 Å or more of each. At 0.84 guests per nm², a learned potential proposed the guest's sites, r²SCAN relaxed 7 of them, and the lowest sound one was taken. Each denser cell starts from that site in a smaller repeat, with no new search, so it needn't be the lowest form at its coverage, and whether it would form wasn't calculated. Every cell was relaxed as a bicrystal with guests at one of its two boundaries, whose grains could part and slide, and then between perfect crystals as the clean one was. The guests are an ordered array, and not a random one. The dilute guest had no moment over 0.1 μB, so no cell has spin.", "tests": "On 15 ordered grain boundaries in 11 conductors, 25 Å of each crystal in the slab changed the resistance by at most 0.5%. Relaxing a region about 10 Å thicker around each of those boundaries changed its resistance by at most 2%. As a second code, SIESTA with TBtrans repeated 200 of our smaller ordered boundaries in PBEsol, on the same structures and by the same formula. Of those, 95 had a guest, and 183 were drawn at random. It gave no result on 2 more. Our DFT code's whole resistance differed from SIESTA's by a median 1.3%, and by at most 20%. In seven null tests, in which the guest was the host's own atom in a shaken supercell, the resistance came within 1.5% of the clean boundary's, and our margin for a real change is twice that. Without the refined run, what the guests add in the main method moved by a median 0.2% of the clean boundary's resistance, and by at most 3%, in 51 cells of 19 cases. A null test at copper's coherent twin was then 3.6% off, so without that run the margin is 7% at a boundary that reflects under a tenth.", "lab_check": "We found no usable measurement of what a known amount of an impurity adds to a boundary's resistance. On elemental metals' clean boundaries this method missed its lab check, as in earlier studies, since real polycrystals resisted up to several times as much.", "the_dilute_site": {"about": "In r²SCAN, PBEsol and RPBE, on r²SCAN's structures, scaled to each method's lattice, at a fixed length and at 0 K. A negative energy favours the boundary over the guest's lowest such site in the bulk. In 20 tests, twice the area moved such an energy by about 0.04 eV on average (3 to 6% of the mean size), and by 0.2 eV at most. The lab check above isn't of these energies.", "sort": "in place of Al", "distance_from_the_boundary's_plane_A": 1.17, "segregation_energy_eV": {"r²SCAN": -1.14, "PBEsol": -1.13, "RPBE": -1.2}}, "by_coverage": [{"guests_per_nm2": 0.84, "guests'_spacing_along_their_rows_and_between_those_A": [8.9, 13.3], "doubts": ["Some of these results are doubtful; see the notes after them."], "results": {"r²SCAN": {"specific_resistance_fOhm_m2": 1.78, "conductance_per_fOhm_m2": 0.3949, "perfect_crystal's_ballistic_conductance_per_fOhm_m2": 1.34, "percent_of_channels_reflected": 70.4, "program's_estimate_of_the_k_sum's_error_in_the_conductance_percent": 0.8}, "PBEsol": {"specific_resistance_fOhm_m2": 1.69, "conductance_per_fOhm_m2": 0.4109, "perfect_crystal's_ballistic_conductance_per_fOhm_m2": 1.34, "percent_of_channels_reflected": 69.3, "program's_estimate_of_the_k_sum's_error_in_the_conductance_percent": 0.8}, "LAK": {"specific_resistance_fOhm_m2": 1.92, "conductance_per_fOhm_m2": 0.3748, "perfect_crystal's_ballistic_conductance_per_fOhm_m2": 1.33, "percent_of_channels_reflected": 71.8, "program's_estimate_of_the_k_sum's_error_in_the_conductance_percent": 0.8}}, "clean_boundary's_specific_resistance_fOhm_m2": {"r²SCAN": 1.81, "PBEsol": 1.7, "LAK": 1.95}, "added_resistance_fOhm_m2": {"r²SCAN": -0.02, "PBEsol": -0.01, "LAK": -0.03}, "added_as_percent_of_the_clean": {"r²SCAN": -1, "PBEsol": -1, "LAK": -2}, "agreement": "The change is within our margin of 3% in every method.", "in_r²SCAN": {"guest's_neighbours_within_1.25_times_its_shortest_bonds_A": {"Ru": [2.29, 2.29, 2.32, 2.32], "Al": [2.73, 2.76, 2.82]}, "widening_over_the_clean_boundary_A": 0.01, "grains'_slide_from_the_start_A": 0.02, "largest_change_in_a_distance_under_3.5_A_from_the_start_A": 0.03, "guest's_Bader_charge_e": -0.63}, "notes_on_the_results": {"doubts": ["In r²SCAN and PBEsol and LAK this cell or the clean one lacks the second, refined self-consistent run, so their difference is less sure.", "In the transmission's longer slab r²SCAN leaves a force of 0.16 eV/Å on a relaxed atom."]}}, {"guests_per_nm2": 2.51, "guests'_spacing_along_their_rows_and_between_those_A": [3.0, 13.4], "doubts": ["Some of these results are doubtful; see the notes after them."], "results": {"r²SCAN": {"specific_resistance_fOhm_m2": 1.88, "conductance_per_fOhm_m2": 0.3806, "perfect_crystal's_ballistic_conductance_per_fOhm_m2": 1.34, "percent_of_channels_reflected": 71.5, "program's_estimate_of_the_k_sum's_error_in_the_conductance_percent": 0.7}, "PBEsol": {"specific_resistance_fOhm_m2": 1.74, "conductance_per_fOhm_m2": 0.4027, "perfect_crystal's_ballistic_conductance_per_fOhm_m2": 1.34, "percent_of_channels_reflected": 70.0, "program's_estimate_of_the_k_sum's_error_in_the_conductance_percent": 0.8}, "LAK": {"specific_resistance_fOhm_m2": 2.04, "conductance_per_fOhm_m2": 0.3578, "perfect_crystal's_ballistic_conductance_per_fOhm_m2": 1.33, "percent_of_channels_reflected": 73.1, "program's_estimate_of_the_k_sum's_error_in_the_conductance_percent": 0.7}}, "clean_boundary's_specific_resistance_fOhm_m2": {"r²SCAN": 1.81, "PBEsol": 1.7, "LAK": 1.95}, "added_resistance_fOhm_m2": {"r²SCAN": 0.07, "PBEsol": 0.04, "LAK": 0.09}, "added_as_percent_of_the_clean": {"r²SCAN": 4, "PBEsol": 2, "LAK": 5}, "agreement": "The change is within our margin of 3% in some of the methods.", "in_r²SCAN": {"guest's_neighbours_within_1.25_times_its_shortest_bonds_A": {"Ru": [2.41, 2.41, 2.51, 2.51], "Al": [2.61, 2.82, 2.97], "Cl": [2.98, 2.98]}, "widening_over_the_clean_boundary_A": 0.09, "grains'_slide_from_the_start_A": 0.05, "largest_change_in_a_distance_under_3.5_A_from_the_start_A": 0.27, "guest's_Bader_charge_e": -0.64}, "notes_on_the_results": {"doubts": ["In r²SCAN and PBEsol and LAK this cell or the clean one lacks the second, refined self-consistent run, so their difference is less sure.", "In the transmission's longer slab r²SCAN leaves a force of 0.16 eV/Å on a relaxed atom."]}}], "the_boundary": {"about": "In r²SCAN, for the clean boundary in the periodic bicrystal. A bond joins unlike atoms within 3.23 Å. An atom is disturbed if its neighbours lie, as a root mean square, over a tenth of the shortest bond from their places in either grain.", "lattice_constants_A": [2.983, 2.983, 2.983], "energy_J_m2": 1.198, "excess_volume_A3_per_A2": 0.22, "repeat's_area_A2": 39.8, "the_boundary's_plane_is": "no mirror or glide plane", "disturbed_atoms_per_nm2": 40.2, "net_bonds_missing_per_nm2": 15.1, "shortest_distances_A": {"bicrystal": {"Al–Al": 2.62, "Al–Ru": 2.42, "Ru–Ru": 2.56}, "bulk": {"Al–Al": 2.98, "Al–Ru": 2.58, "Ru–Ru": 2.98}}}, "structure_at_2.51_guests_per_nm2": {"guest's_place_among_the_atoms_between_counted_from_0": 32, "repeat_in_the_plane_A": [[2.983, 0.0, 0.0], [0.0, 13.3405, 0.0]], "lower_crystal": {"fills_the_heights_below_A": -0.258, "vectors_A": [[2.983, 0.0, 0.0], [0.0, 6.6703, 0.0], [0.0, -2.6681, 1.3341]], "atoms_A": [["Ru", 0.001, 6.466, 6.079], ["Al", 1.493, 5.799, 8.08]]}, "atoms_between_A": [["Al", 1.493, 8.471, 0.073], ["Al", 1.493, 1.799, 0.073], ["Ru", 0.001, 3.799, 0.738], ["Ru", 0.001, 10.473, 0.74], ["Al", 1.493, 5.802, 1.417], ["Al", 1.493, 12.468, 1.421], ["Ru", 0.001, 1.134, 2.07], ["Ru", 0.001, 7.809, 2.073], ["Al", 1.493, 3.139, 2.742], ["Al", 1.493, 9.82, 2.734], ["Ru", 0.001, 11.815, 3.438], ["Ru", 0.001, 5.137, 3.421], ["Al", 1.493, 0.482, 4.076], ["Al", 1.493, 7.148, 4.066], ["Ru", 0.001, 9.16, 4.728], ["Ru", 0.001, 2.481, 4.747], ["Al", 1.493, 11.122, 5.462], ["Al", 1.493, 4.462, 5.442], ["Ru", 0.001, 6.483, 6.061], ["Ru", 0.001, 13.159, 6.079], ["Al", 1.493, 8.469, 6.678], ["Al", 1.493, 1.823, 6.739], ["Ru", 0.001, 3.783, 7.472], ["Ru", 0.001, 10.377, 7.514], ["Al", 1.493, 12.401, 7.936], ["Al", 1.493, 5.819, 7.984], ["Ru", 0.001, 7.818, 8.781], ["Ru", 0.001, 1.149, 8.845], ["Al", 1.493, 3.229, 9.514], ["Al", 1.493, 9.767, 9.663], ["Ru", 0.001, 5.289, 9.995], ["Ru", 0.001, 11.884, 10.012], ["Cl", 1.493, 0.469, 10.605], ["Ru", 1.492, 7.301, 10.797], ["Al", 1.492, 4.791, 11.886], ["Al", 1.493, 11.338, 11.967], ["Ru", 0.001, 2.826, 12.144], ["Ru", 0.001, 9.365, 12.178], ["Al", 1.492, 0.91, 13.182], ["Al", 1.492, 7.579, 13.263], ["Ru", 0.001, 5.551, 13.701], ["Ru", 0.001, 12.2, 13.73], ["Al", 1.493, 3.506, 14.297], ["Al", 1.492, 10.164, 14.377], ["Ru", 0.001, 1.567, 15.056], ["Ru", 0.001, 8.227, 15.113], ["Al", 1.492, 6.209, 15.741], ["Al", 1.492, 12.906, 15.744], ["Ru", 0.001, 4.219, 16.347], ["Ru", 0.001, 10.896, 16.385], ["Al", 1.492, 8.916, 17.098], ["Al", 1.492, 2.24, 17.057], ["Ru", 0.001, 6.897, 17.734], ["Ru", 0.001, 0.241, 17.729], ["Al", 1.492, 4.889, 18.365], ["Al", 1.492, 11.574, 18.383], ["Ru", 0.001, 9.58, 19.077], ["Ru", 0.001, 2.905, 19.057], ["Al", 1.492, 7.565, 19.732], ["Al", 1.492, 0.898, 19.729], ["Ru", 0.001, 12.236, 20.395], ["Ru", 0.001, 5.559, 20.388], ["Al", 1.492, 10.238, 21.08], ["Al", 1.492, 3.563, 21.068], ["Ru", 0.001, 1.56, 21.73], ["Ru", 0.001, 8.228, 21.732], ["Al", 1.492, 12.897, 22.396], ["Al", 1.492, 6.223, 22.393], ["Ru", 0.001, 4.224, 23.077], ["Ru", 0.001, 10.896, 23.082]], "upper_crystal": {"fills_the_heights_above_A": 23.399, "vectors_A": [[-2.983, 0.0, 0.0], [0.0, -6.6703, 0.0], [0.0, 2.6681, 1.3341]], "atoms_A": [["Ru", 2.984, 1.564, 15.061], ["Al", 1.492, 2.231, 17.062]]}}, "run_times": ["r²SCAN relaxation between two leads, in our DFT code (110 atoms): 31 s on one H200.", "r²SCAN relaxation of a bicrystal and its third vector, in our DFT code, 2 runs (204 atoms): 55 to 117 s each on 32 vCPUs (AMD EPYC).", "r²SCAN relaxation between two leads, in our DFT code, 2 runs (110 to 330 atoms): 338 to 1,535 s each on 32 vCPUs (Intel Xeon).", "r²SCAN transmission in our DFT code (474 atoms): 522 s on one H100.", "PBEsol transmission in our DFT code (474 atoms): 348 s on one H100.", "LAK transmission in our DFT code (474 atoms): 1,263 s on one H100.", "r²SCAN transmission in our DFT code, 2 runs (158 atoms): 1,518 to 1,862 s each on 32 vCPUs (AMD EPYC, Intel Xeon).", "PBEsol transmission in our DFT code, 2 runs (158 atoms): 788 to 1,746 s each on 32 vCPUs (AMD EPYC, Intel Xeon).", "LAK transmission in our DFT code, 2 runs (158 atoms): 971 to 4,615 s each on 32 vCPUs (AMD EPYC, Intel Xeon).", "r²SCAN relaxation of a bicrystal and its third vector, in our DFT code, 2 runs (68 atoms): 99 to 227 s each on 16 vCPUs (Intel Xeon, Intel Xeon Platinum 8488C)."]}